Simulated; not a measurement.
{"formula": "Nb3Co3C", "space_group": "Fd-3m", "property": "orbital make-up of the electronic states", "method": {"name": "r²SCAN, with Löwdin's projections of the states", "program": "our DFT code", "known_error": "In our tests on 61 crystals, our DFT code and VASP agreed within 0.05 eV on a centre and 1 point on a share nine times in ten, but another choice of orbitals often changes a share by 10 to 60% of itself, and typically moves a centre by 0.1 eV, or by 0.3 for an early metal's d and 0.7 for a metal's p."}, "notes": ["Our DFT code projects the states on free atoms' orbitals, made orthogonal by Löwdin's method, and our own script averages over energy, so counts and shares are approximate.", "A shell's centre is the mean energy of the middle 80% of its filled states, over all its element's atoms, and its marks are the means around their 10% and 90% points. Its count includes its share of the bonds, so a formally empty shell has one too.", "Energies are from the Fermi level, and states are counted down to −12 eV, or −17 for Nb 4d and C 2p. A shell may have gaps between its marks, so its centre is a mean and needn't be a level. Weight in a distant band can pull a mark far out, and the centre too.", "Densities of states are of both spins, and are converged to about 5%, except beside narrow peaks and in dips. Those at the Fermi level are averaged over about 0.1 eV, so beside a steep edge they take in its tail.", "The rest of the states lies in shells that aren't named, such as most elements' outer s, or in no orbital, as between the atoms. Most metals' empty p shells aren't projected on, so their neighbours' counts and shares take in part of that weight.", "The remaining notes are on the crystal's structure and ground state.", "r²SCAN puts the magnetic metals Cr, Fe and Co too low in energy beside many of their compounds, so one that has been made can seem unstable, most of all where that element is among its competing phases.", "r²SCAN can give a metal moments that are too large, or that the real one lacks, and can choose the wrong order."], "values": {"filled_shells": {"Nb 4d": {"electrons_per_atom": 4.2, "centre_eV": -2.79, "lower_mark_eV": -6.2, "upper_mark_eV": -0.5}, "Co 3d": {"electrons_per_atom": 7.7, "centre_eV": -2.69, "lower_mark_eV": -4.5, "upper_mark_eV": -0.8}, "C 2p": {"electrons_per_atom": 3.2, "centre_eV": -4.45, "lower_mark_eV": -6.0, "upper_mark_eV": -2.4}}, "states_at_the_fermi_level_per_eV_per_atom": 0.83, "mean_states_per_eV_per_atom_in_ranges_from_the_fermi_level": {"−1.5 to 0 eV": 0.87, "−0.3 to 0 eV": 0.93, "0 to 0.3 eV": 0.88, "0 to 1.5 eV": 0.96}, "shares_at_the_fermi_level_percent": {"Co 3d": 47, "Nb 4d": 42, "C 2p": 1, "the rest": 10}, "states_at_the_fermi_level_per_eV_per_atom_of_its_element": {"Nb 4d": 0.82, "Co 3d": 0.91, "C 2p": 0.084}}, "structure": {"origin_choice": 2, "cell": {"a": 11.373}, "sites": [["Nb", "48f", 0.4322, 0.125, 0.125], ["Co", "16c", 0, 0, 0], ["Co", "32e", 0.2012, 0.2012, 0.2012], ["C", "16d", 0.5, 0.5, 0.5]], "relaxed_in": "r²SCAN", "starting_structure": "a calculated one from the Materials Project"}, "ground_state": {"method": "r²SCAN", "program": "our DFT code", "energy_above_hull_meV_per_atom": 36, "magnetic_order": "ferromagnetic"}, "notes_on_the_results": {"notes": ["Within 1.5 eV of the Fermi level the density of states, per eV and atom and averaged over about 0.1 eV, is highest (1.22) at −1.30 eV. Within 1.5 eV of the Fermi level it is lowest (0.51) at −0.70 eV."]}, "run_times": {"this_property": ["Our DFT code, r²SCAN single point with density of states (28 atoms, 6×6×6 k-mesh, 10×10×10 k-mesh for the density of states, spin-polarised): 89 s on 16 vCPUs (AMD EPYC)."]}}